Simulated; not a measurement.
{"formula": "Ta3Sb", "space_group": "Pm-3n", "property": "optical response and colour of a metal", "method": {"name": "r²SCAN", "program": "dft", "known_error": "In our tests on 21 metals, its reflectance near 633 nm missed the measured one by 4 percentage points in the median, but by 19 to 28 in copper, TiN and AuAl₂, and in an earlier test by 38 in VN."}, "notes": ["The spectrum is that of independent particles, without local fields or spin–orbit coupling. The free electrons' damping isn't calculated, but taken as 0.1 eV. The transitions between bands are smeared by 0.1 eV, and their lifetimes, which would smooth peaks and dips, are left out.", "A reflectance is a flat surface's at normal incidence, and the colour is that of its mirror reflection in daylight. They and ε are means over polarisations. The film is free-standing and has that mean ε, and the sunlight is AM1.5G. The sphere is far smaller than the wavelength, and a value for a range is a mean over photon energy. The dip is the lowest clear local minimum from 390 to 750 nm, and its place is only rough.", "The lowest plasmon is taken as the first energy at which ε₁ rises through zero with an ε₂ under 2, or under 5 if that zero is sharp. The strongest peak of energy loss can lie far higher. Over 8 eV ε₁ often grazes zero, so the plasmon can be many eV wide, and another zero could have counted. Its energy hasn't been tested against measurement."], "structure": {"cell": {"a": 5.27}, "sites": [["Ta", "6c", 0.25, 0, 0.5], ["Sb", "2a", 0, 0, 0]], "relaxed_in": "r²SCAN", "starting_structure": "a measured one from the Crystallography Open Database"}, "values": {"unscreened_plasma_energy_of_free_electrons_eV": 2.61, "lowest_plasmon_eV": 21.26, "interband_onset_eV": null, "reflectance_percent": {"450 nm": 56, "550 nm": 51, "633 nm": 55, "650 nm": 56}, "permittivity_at_633_nm": {"ε1": 5.4, "ε2": 26}, "dip_in_reflectance": {"wavelength_nm": 550, "reflectance_percent": 51}, "interband_ε2": {"0.5 eV": 76, "0.75 eV": 54, "1 eV": 37, "1.25 eV": 30, "1.5 eV": 27, "2 eV": 24, "3 eV": 22, "5 eV": 14}, "colour_CIELAB": {"L*": 78, "a*": 2, "b*": -3, "C*": 4}, "sunlight_absorbed_by_an_opaque_piece_percent": 43, "daylight_through_a_10_nm_film_percent": 18, "absorption_of_a_small_sphere_in_water_um2_per_um3": {"400 to 700 nm": 9.4, "700 to 1350 nm": 4.0}, "mean_interband_ε2_from_800_to_2500_nm": 42}, "ground_state": {"method": "r²SCAN", "program": "dft", "energy_above_hull_meV_per_atom": 0, "magnetic_order": "none"}, "notes_on_the_results": {"notes": ["The mean ε₁ first rises through zero at 0.51 eV, but with an ε₂ of 79 that is too damped to count as a plasmon. The lowest zero that is sharp, or has little loss, is the plasmon at 21.26 eV.", "The mean ε₂ of the transitions between bands is already over 1 at 0.3 eV, the lowest energy that is looked at, so no onset is given. A clear window, in which it stays under 1 just above the plasmon, is looked for only where the plasmon lies under 5 eV.", "The absorption of a small sphere of it in water has no strong, clear peak between 0.5 and 5 eV, but rises to 39 μm² per μm³ by 5 eV. The sphere's plasmon needs ε₁ near −3.5 and a small ε₂."]}, "run_times": {"this_property": ["r²SCAN single point with independent-particle optics (8 atoms, 500 k-points, 74 empty bands): 2.5 min on 4 vCPUs (AMD EPYC)."]}}